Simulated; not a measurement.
{"formula": "YMn2Si3", "space_group": "Cmcm", "property": "altermagnetism and spin splitting", "method": {"name": "r²SCAN", "program": "dft", "known_error": "Its classing of a given order agreed with a second analysis for all 137 antiferromagnets in our tests, so it is as sure as the calculated order and structure."}, "notes": ["The remaining notes are on the crystal's structure and ground state.", "r²SCAN can give a metal moments that are too large, or that the real one lacks, and can choose the wrong order."], "caution": "The crystal's structure or ground state is in some doubt; see the notes after the results.", "structure": {"cell": {"a": 9.495, "b": 7.486, "c": 5.103}, "sites": [["Y", "4c", 0, 0.1728, 0.25], ["Mn", "8e", 0.2958, 0, 0], ["Si", "4c", 0, 0.5671, 0.25], ["Si", "8g", 0.1848, 0.7808, 0.25]], "relaxed_in": "r²SCAN", "starting_structure": "a calculated one from the Alexandria database"}, "values": {"is_altermagnet": false, "largest_spin_moment_within_a_sphere_μB": 1.98, "best_other_order_less_best_altermagnet_meV_per_magnetic_atom": -321}, "ground_state": {"method": "r²SCAN", "program": "dft", "energy_above_hull_meV_per_atom": 72, "magnetic_order": "antiferromagnetic"}, "notes_on_the_results": {"notes": ["In the calculated order, spins are parallel out to 2.55 Å, and opposed in half of the Mn–Mn pairs at 3.84 Å and in all at 3.88 Å. The real crystal's pattern can be another.", "It isn't an altermagnet, since a translation takes one spin's atoms to the other's, which makes the two spins' bands the same at every k-point. Of the orders that were searched, the best altermagnet lies 321 meV per Mn higher. That compares the best order of each sort on the structure and k-points of the search's rougher runs, and so leaves out what each gains by relaxing.", "The remaining notes are on the crystal's structure and ground state.", "In its magnetic order, a distortion shifts atoms by up to 0.03 Å, which is averaged out in the structure that is given."]}}